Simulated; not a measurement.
{"material": "amorphous SiO₂ on InGaAs₂", "family": "amorphous insulators on silicon, germanium and other cubic channels", "design": {"channel": "InGaAs2", "host": "Si", "guest": null, "share": 0.4, "nitrogen": 0}, "what": "one periodic stack of amorphous SiO₂ and InGaAs₂(001), with two interfaces", "formula": "Ga24In24As40O118Si53", "method": "A stack is periodic, with two abrupt interfaces on InGaAs₂(001), and has no native oxide, interlayer, hydrogen or fixed charge. Both of the channel's faces end in Ga and In. The insulator has just enough extra anions to take the electrons of the faces' cut bonds. The channel is an unstrained, ordered cell of eight atoms, and not a random alloy. The insulator was melted and quenched between the faces by the learned potential PET-MAD, with every mass set to 25 u, under restraints that keep the channel whole, its back bonds free of anions, the anions apart and the film unpolarised. Then r²SCAN relaxed it for up to about eight steps at one k-point, with the channel's inner planes held, and lined up the two sides by the potentials at their atoms. The insulator's edges are medians over 6 cells of the glass alone, which PET-MAD quenched and r²SCAN relaxed. They are from PBE0 with 1/ε∞ of exact exchange, in one snapshot of PET-MAD's zero-point and 300 K vibrations. The channel's edges are HSE06's at r²SCAN's lattice, with the valence edge raised as spin–orbit coupling raises r²SCAN's. The code is our DFT code, but for the channel's lattice and spin–orbit shift and the glass's ε∞, which are VASP's.", "check_against_measurements": {"summary": "This method failed its check, against internal photoemission from one group on 12 channels and photoemission from seven groups on silicon. Between channels, a change in the insulator's conduction edge over the channel's valence edge was 0.68 eV off (root mean square), where 0.5 was allowed and predicting no change gives 0.70. A change of insulator was 0.69 eV off for electrons, against 0.64, and 0.87 for holes, against 0.92. Without silica, both were about twice as far off as predicting no change. Against internal photoemission, the conduction edges of insulators other than silica lay 0.5 eV too low on silicon, on average, and 0.5 eV too high on germanium. Barriers for holes were 0.7 eV too high on average, and Al₂O₃'s and HfO₂'s on silicon 0.9 to 2.3 eV too high. Nine of the alloy channels weren't compared, SiGe among them. The channel's gap, which the barrier for electrons subtracts, is unchecked, as are the density, the permittivity and the bonds.", "properties": {}}, "caveats": ["The potential feels no long-range field, and it sets where the ions near the interface end up, and so the interface's dipole. Melting eight pairs again in r²SCAN moved their mean barriers by up to 0.7 eV, and the standard errors leave that out.", "A stack has a gap if r²SCAN gives it over 0.3 eV at its one k-point. The others are averaged in, and the mean is unsound if they are the majority.", "By our own rule, a cell is partly crystallised if its cations' strongest Bragg peak is over half a perfect crystal's. Glassy ones have 0.15 to 0.4 of it, and some lie between.", "The hybrid's gaps of these glasses can miss those of real films by about 2 eV either way. Silica's is 9.9 eV against a measured 8.9 (Afanas'ev and Stesmans, 2000)."], "this_stack": {"electron_barrier_ev": 4.098, "hole_barrier_ev": 5.211, "r2scan_gap_at_one_k_point_ev": 1.551}, "mean_of_all_stacks": {"electron_barrier_ev": 4.735, "hole_barrier_ev": 4.574, "percent_with_a_gap": 90.0}, "partly_crystallised": false, "strongest_bragg_peak_of_the_cations": 0.227, "mean_atom_of_the_channel_faces": {"bonds_to_insulator_anions": 2.188, "bonds_to_insulator_cations": 0.125, "bonds_along_the_face": 0.0, "share_with_under_four_bonds": 0.0}, "largest_force_left_ev_angstrom": 0.06, "quench_ps": 13.8, "structure_from_learned_potential": {"lattice_angstrom": [[11.782, 0.0, 0.0], [0.0, 11.782, 0.0], [0.0, 0.0, 33.689]], "sites_fractional": [["Ga", 0.974, 0.9748, 0.43], ["In", 0.2449, 0.2922, 0.4568], ["Ga", 0.9582, 0.4999, 0.4452], ["In", 0.2834, 0.7471, 0.4366], ["Ga", 0.4651, 0.9955, 0.4197], ["In", 0.746, 0.2582, 0.4349], ["Ga", 0.4905, 0.4711, 0.424], ["In", 0.7393, 0.7617, 0.4304], ["As", 0.1015, 0.3853, 0.4032], ["As", 0.3527, 0.1459, 0.3924], ["As", 0.1185, 0.8598, 0.3968], ["As", 0.3968, 0.6275, 0.3874], ["As", 0.6125, 0.3531, 0.3839], ["As", 0.89, 0.1325, 0.3948], ["As", 0.6108, 0.8861, 0.3868], ["As", 0.8763, 0.6286, 0.3939], ["Ga", 0.0075, 0.2589, 0.3521], ["In", 0.2438, 0.9971, 0.3501], ["Ga", 0.9998, 0.7463, 0.3497], ["In", 0.2431, 0.497, 0.3539], ["Ga", 0.4862, 0.2354, 0.3463], ["In", 0.7563, 0.0104, 0.3483], ["Ga", 0.5018, 0.7529, 0.3456], ["In", 0.7468, 0.4974, 0.3492], ["As", 0.1151, 0.125, 0.306], ["As", 0.385, 0.375, 0.306], ["As", 0.1151, 0.625, 0.306], ["As", 0.385, 0.875, 0.306], ["As", 0.6151, 0.125, 0.306], ["As", 0.885, 0.375, 0.306], ["As", 0.6151, 0.625, 0.306], ["As", 0.885, 0.875, 0.306], ["Ga", 0.0, 0.0, 0.2623], ["In", 0.25, 0.25, 0.2623], ["Ga", 0.0, 0.5, 0.2623], ["In", 0.25, 0.75, 0.2623], ["Ga", 0.5, 0.0, 0.2623], ["In", 0.75, 0.25, 0.2623], ["Ga", 0.5, 0.5, 0.2623], ["In", 0.75, 0.75, 0.2623], ["As", 0.1151, 0.375, 0.2186], ["As", 0.385, 0.125, 0.2186], ["As", 0.1151, 0.875, 0.2186], ["As", 0.385, 0.625, 0.2186], ["As", 0.6151, 0.375, 0.2186], ["As", 0.885, 0.125, 0.2186], ["As", 0.6151, 0.875, 0.2186], ["As", 0.885, 0.625, 0.2186], ["Ga", 0.0, 0.25, 0.1749], ["In", 0.25, 0.0, 0.1749], ["Ga", 0.0, 0.75, 0.1749], ["In", 0.25, 0.5, 0.1749], ["Ga", 0.5, 0.25, 0.1749], ["In", 0.75, 0.0, 0.1749], ["Ga", 0.5, 0.75, 0.1749], ["In", 0.75, 0.5, 0.1749], ["As", 0.1151, 0.125, 0.1311], ["As", 0.385, 0.375, 0.1311], ["As", 0.1151, 0.625, 0.1311], ["As", 0.385, 0.875, 0.1311], ["As", 0.6151, 0.125, 0.1311], ["As", 0.885, 0.375, 0.1311], ["As", 0.6151, 0.625, 0.1311], ["As", 0.885, 0.875, 0.1311], ["Ga", 0.0036, 0.9966, 0.0917], ["In", 0.2512, 0.2543, 0.087], ["Ga", 0.0027, 0.4958, 0.0893], ["In", 0.2563, 0.7492, 0.0861], ["Ga", 0.5022, 0.9985, 0.0861], ["In", 0.7518, 0.2475, 0.0878], ["Ga", 0.4992, 0.5026, 0.0866], ["In", 0.7416, 0.7559, 0.085], ["As", 0.1031, 0.3663, 0.0427], ["As", 0.4041, 0.1404, 0.0461], ["As", 0.1255, 0.8939, 0.0467], ["As", 0.3911, 0.6279, 0.0395], ["As", 0.6343, 0.3918, 0.0457], ["As", 0.8818, 0.1027, 0.049], ["As", 0.6221, 0.887, 0.0364], ["As", 0.8892, 0.6234, 0.0478], ["Ga", 0.9832, 0.2187, 0.0008], ["In", 0.2406, 0.0482, 0.0053], ["Ga", 0.012, 0.7528, 0.0124], ["In", 0.2173, 0.5236, 0.0076], ["Ga", 0.5478, 0.2509, 0.0037], ["In", 0.792, 0.9801, 0.988], ["Ga", 0.5189, 0.7534, 0.9931], ["In", 0.7916, 0.4859, 0.9985], ["O", 0.8299, 0.5245, 0.7157], ["O", 0.6004, 0.9682, 0.5127], ["O", 0.6182, 0.5215, 0.4501], ["Si", 0.3771, 0.7828, 0.7044], ["O", 0.1731, 0.8634, 0.55], ["O", 0.2079, 0.5393, 0.9413], ["Si", 0.2726, 0.619, 0.857], ["O", 0.3776, 0.6709, 0.6754], ["O", 0.4362, 0.2912, 0.9691], ["Si", 0.5554, 0.9329, 0.6252], ["O", 0.3645, 0.4078, 0.4407], ["O", 0.1102, 0.6547, 0.9868], ["O", 0.7386, 0.9863, 0.9304], ["O", 0.8479, 0.8143, 0.8992], ["O", 0.2413, 0.6759, 0.8151], ["O", 0.4376, 0.865, 0.6158], ["O", 0.5302, 0.7721, 0.8433], ["Si", 0.4775, 0.3704, 0.6117], ["O", 0.2233, 0.7722, 0.617], ["O", 0.809, 0.4259, 0.5954], ["Si", 0.4638, 0.0843, 0.8179], ["Si", 0.2282, 0.9843, 0.5624], ["Si", 0.2058, 0.7415, 0.5702], ["O", 0.6456, 0.1642, 0.6936], ["O", 0.5161, 0.0498, 0.6463], ["Si", 0.6184, 0.6795, 0.5135], ["O", 0.8646, 0.0922, 0.6938], ["O", 0.9349, 0.3895, 0.8523], ["O", 0.7298, 0.7848, 0.7166], ["O", 0.2327, 0.6961, 0.8931], ["O", 0.0089, 0.0984, 0.7529], ["O", 0.9637, 0.7792, 0.5145], ["Si", 0.8109, 0.4133, 0.7426], ["O", 0.3281, 0.6941, 0.5577], ["Si", 0.3578, 0.2028, 0.745], ["Si", 0.922, 0.0166, 0.7291], ["Si", 0.956, 0.817, 0.9288], ["O", 0.5133, 0.4908, 0.9465], ["O", 0.6661, 0.1318, 0.4653], ["O", 0.8625, 0.2227, 0.8242], ["Si", 0.4615, 0.3715, 0.9323], ["Si", 0.2319, 0.6769, 0.7678], ["O", 0.3068, 0.8787, 0.6795], ["O", 0.4156, 0.1724, 0.7026], ["O", 0.6123, 0.5722, 0.823], ["Si", 0.2216, 0.4398, 0.907], ["O", 0.0345, 0.7084, 0.9213], ["O", 0.8957, 0.6152, 0.5623], ["Si", 0.5366, 0.6423, 0.8567], ["O", 0.8576, 0.8876, 0.4565], ["O", 0.3469, 0.9874, 0.5363], ["O", 0.2175, 0.033, 0.476], ["Si", 0.0693, 0.3442, 0.5972], ["O", 0.5734, 0.3756, 0.5771], ["Si", 0.1031, 0.1976, 0.7542], ["O", 0.9136, 0.399, 0.774], ["O", 0.9997, 0.5679, 0.4917], ["O", 0.4509, 0.7898, 0.9462], ["O", 0.4962, 0.6182, 0.5177], ["O", 0.4429, 0.1526, 0.7777], ["O", 0.9963, 0.9042, 0.7167], ["O", 0.3238, 0.4805, 0.5345], ["O", 0.2441, 0.4223, 0.6889], ["Si", 0.1094, 0.0917, 0.5], ["O", 0.3516, 0.9792, 0.9681], ["O", 0.5562, 0.1586, 0.8439], ["O", 0.9775, 0.6899, 0.6977], ["O", 0.8748, 0.3311, 0.9783], ["O", 0.4511, 0.0794, 0.4748], ["O", 0.0848, 0.2838, 0.7176], ["O", 0.1242, 0.1715, 0.9734], ["Si", 0.6332, 0.2922, 0.5458], ["O", 0.6282, 0.755, 0.4744], ["O", 0.7484, 0.2372, 0.5638], ["O", 0.6077, 0.6293, 0.8967], ["O", 0.6461, 0.7694, 0.5495], ["Si", 0.0184, 0.0247, 0.8853], ["O", 0.7972, 0.2605, 0.9054], ["Si", 0.927, 0.5695, 0.685], ["Si", 0.8282, 0.3036, 0.8624], ["O", 0.9608, 0.2627, 0.5874], ["O", 0.7951, 0.2392, 0.6408], ["O", 0.8047, 0.3009, 0.716], ["O", 0.2859, 0.6473, 0.4841], ["O", 0.7396, 0.4968, 0.9411], ["O", 0.2487, 0.1341, 0.9081], ["O", 0.1339, 0.0049, 0.8587], ["Si", 0.4749, 0.5719, 0.6729], ["O", 0.1384, 0.3366, 0.9189], ["O", 0.3108, 0.2651, 0.513], ["Si", 0.8991, 0.5293, 0.5994], ["O", 0.0255, 0.4742, 0.6847], ["O", 0.8849, 0.13, 0.9629], ["O", 0.1604, 0.3409, 0.5625], ["Si", 0.1171, 0.3729, 0.6829], ["O", 0.8077, 0.9279, 0.5347], ["Si", 0.5676, 0.2892, 0.8546], ["O", 0.9142, 0.8275, 0.9755], ["Si", 0.9038, 0.8954, 0.5028], ["O", 0.2556, 0.5482, 0.7523], ["O", 0.6877, 0.9292, 0.8579], ["O", 0.1083, 0.6563, 0.5555], ["Si", 0.6192, 0.7712, 0.6895], ["Si", 0.7776, 0.1971, 0.6859], ["O", 0.6365, 0.8511, 0.6512], ["Si", 0.7039, 0.4749, 0.4832], ["Si", 0.3588, 0.6077, 0.5217], ["Si", 0.7789, 0.835, 0.758], ["O", 0.9996, 0.999, 0.4912], ["O", 0.3771, 0.8948, 0.4566], ["O", 0.1165, 0.3089, 0.6407], ["O", 0.2555, 0.9892, 0.6093], ["Si", 0.3402, 0.8693, 0.9407], ["O", 0.4091, 0.5931, 0.8579], ["O", 0.6733, 0.2133, 0.9718], ["O", 0.2315, 0.1488, 0.7514], ["O", 0.6992, 0.3566, 0.8459], ["O", 0.4706, 0.4944, 0.6333], ["O", 0.0778, 0.2655, 0.7963], ["O", 0.5151, 0.2761, 0.6439], ["O", 0.0303, 0.1554, 0.9005], ["Si", 0.3445, 0.9951, 0.4887], ["O", 0.5219, 0.9653, 0.8078], ["O", 0.4475, 0.4929, 0.7115], ["O", 0.6579, 0.3606, 0.5048], ["O", 0.6325, 0.6578, 0.9769], ["O", 0.8951, 0.7649, 0.7664], ["O", 0.5558, 0.1845, 0.5335], ["O", 0.517, 0.3702, 0.8192], ["Si", 0.7976, 0.2343, 0.9536], ["Si", 0.6076, 0.8717, 0.8255], ["Si", 0.2625, 0.0289, 0.8761], ["O", 0.0243, 0.4735, 0.6006], ["Si", 0.7879, 0.9377, 0.8899], ["O", 0.3208, 0.9186, 0.8953], ["O", 0.8204, 0.422, 0.4614], ["Si", 0.631, 0.4445, 0.8098], ["O", 0.2054, 0.4973, 0.8638], ["O", 0.6939, 0.4296, 0.7685], ["Si", 0.3228, 0.4529, 0.7269], ["O", 0.0284, 0.9339, 0.9215], ["O", 0.3448, 0.0732, 0.8409], ["O", 0.1399, 0.0805, 0.547], ["O", 0.8149, 0.9686, 0.7548], ["O", 0.5461, 0.3134, 0.8998], ["O", 0.5955, 0.6387, 0.6774], ["O", 0.1118, 0.7321, 0.756], ["Si", 0.1387, 0.2003, 0.9255], ["Si", 0.5761, 0.0958, 0.4979], ["O", 0.6351, 0.9627, 0.5875], ["O", 0.7175, 0.5798, 0.5139], ["O", 0.6845, 0.8167, 0.7911], ["O", 0.325, 0.7593, 0.7475], ["O", 0.3473, 0.3902, 0.9075], ["Si", 0.1649, 0.684, 0.9374], ["Si", 0.6254, 0.5712, 0.9398], ["Si", 0.5221, 0.1654, 0.672], ["Si", 0.6735, 0.9039, 0.5465], ["Si", 0.9578, 0.3189, 0.8097], ["Si", 0.9917, 0.6499, 0.5297], ["O", 0.8917, 0.0099, 0.8676], ["O", 0.8743, 0.5904, 0.6413], ["O", 0.2298, 0.7965, 0.9558], ["O", 0.0861, 0.2078, 0.4787], ["Si", 0.3063, 0.8752, 0.6314], ["O", 0.5074, 0.8199, 0.7123], ["Si", 0.2924, 0.3527, 0.5486], ["O", 0.3627, 0.3308, 0.5899], ["Si", 0.9983, 0.7743, 0.7344], ["Si", 0.8293, 0.2894, 0.5978], ["O", 0.3432, 0.3382, 0.7519]]}, "structure_after_r2scan": {"lattice_angstrom": [[11.782, 0.0, 0.0], [0.0, 11.782, 0.0], [0.0, 0.0, 33.689]], "sites_fractional": [["Ga", 0.9752, 0.9714, 0.4303], ["In", 0.246, 0.2829, 0.4558], ["Ga", 0.9587, 0.4985, 0.4448], ["In", 0.2869, 0.7441, 0.4382], ["Ga", 0.4677, 0.994, 0.4192], ["In", 0.7511, 0.2564, 0.434], ["Ga", 0.4875, 0.4642, 0.4251], ["In", 0.7378, 0.7626, 0.4311], ["As", 0.1003, 0.3824, 0.4033], ["As", 0.354, 0.144, 0.3927], ["As", 0.1191, 0.855, 0.3978], ["As", 0.3988, 0.6255, 0.3884], ["As", 0.6133, 0.3512, 0.3844], ["As", 0.8943, 0.1307, 0.3949], ["As", 0.612, 0.8851, 0.3866], ["As", 0.8758, 0.629, 0.3947], ["Ga", 0.0086, 0.2592, 0.3514], ["In", 0.2421, 0.9949, 0.3506], ["Ga", 0.9988, 0.7456, 0.3497], ["In", 0.2429, 0.4965, 0.3546], ["Ga", 0.4863, 0.2356, 0.3461], ["In", 0.7575, 0.0113, 0.3485], ["Ga", 0.5009, 0.7519, 0.3458], ["In", 0.7468, 0.4973, 0.3496], ["As", 0.1151, 0.125, 0.306], ["As", 0.385, 0.375, 0.306], ["As", 0.1151, 0.625, 0.306], ["As", 0.385, 0.875, 0.306], ["As", 0.6151, 0.125, 0.306], ["As", 0.885, 0.375, 0.306], ["As", 0.6151, 0.625, 0.306], ["As", 0.885, 0.875, 0.306], ["Ga", 0.0, 0.0, 0.2623], ["In", 0.25, 0.25, 0.2623], ["Ga", 0.0, 0.5, 0.2623], ["In", 0.25, 0.75, 0.2623], ["Ga", 0.5, 0.0, 0.2623], ["In", 0.75, 0.25, 0.2623], ["Ga", 0.5, 0.5, 0.2623], ["In", 0.75, 0.75, 0.2623], ["As", 0.1151, 0.375, 0.2186], ["As", 0.385, 0.125, 0.2186], ["As", 0.1151, 0.875, 0.2186], ["As", 0.385, 0.625, 0.2186], ["As", 0.6151, 0.375, 0.2186], ["As", 0.885, 0.125, 0.2186], ["As", 0.6151, 0.875, 0.2186], ["As", 0.885, 0.625, 0.2186], ["Ga", 0.0, 0.25, 0.1749], ["In", 0.25, 0.0, 0.1749], ["Ga", 0.0, 0.75, 0.1749], ["In", 0.25, 0.5, 0.1749], ["Ga", 0.5, 0.25, 0.1749], ["In", 0.75, 0.0, 0.1749], ["Ga", 0.5, 0.75, 0.1749], ["In", 0.75, 0.5, 0.1749], ["As", 0.1151, 0.125, 0.1311], ["As", 0.385, 0.375, 0.1311], ["As", 0.1151, 0.625, 0.1311], ["As", 0.385, 0.875, 0.1311], ["As", 0.6151, 0.125, 0.1311], ["As", 0.885, 0.375, 0.1311], ["As", 0.6151, 0.625, 0.1311], ["As", 0.885, 0.875, 0.1311], ["Ga", 0.0051, 0.9948, 0.0915], ["In", 0.2527, 0.2521, 0.0872], ["Ga", 0.0035, 0.4935, 0.0888], ["In", 0.2578, 0.7472, 0.0861], ["Ga", 0.5034, 0.9959, 0.0862], ["In", 0.7527, 0.2464, 0.0882], ["Ga", 0.5, 0.5014, 0.0868], ["In", 0.7429, 0.7538, 0.085], ["As", 0.1015, 0.3596, 0.0426], ["As", 0.4022, 0.1351, 0.046], ["As", 0.1244, 0.8888, 0.0464], ["As", 0.391, 0.6238, 0.0394], ["As", 0.6314, 0.3864, 0.0458], ["As", 0.8791, 0.0986, 0.0496], ["As", 0.6216, 0.8829, 0.0364], ["As", 0.8858, 0.6165, 0.0472], ["Ga", 0.9793, 0.2123, 0.0008], ["In", 0.238, 0.0428, 0.0049], ["Ga", 0.013, 0.744, 0.0131], ["In", 0.2191, 0.5151, 0.0082], ["Ga", 0.5459, 0.2428, 0.0042], ["In", 0.7916, 0.9726, 0.9887], ["Ga", 0.5174, 0.7471, 0.9936], ["In", 0.7852, 0.4787, 0.998], ["O", 0.8273, 0.5042, 0.7151], ["O", 0.6074, 0.9652, 0.5121], ["O", 0.6091, 0.5056, 0.4555], ["Si", 0.3759, 0.7733, 0.7044], ["O", 0.1865, 0.8532, 0.5492], ["O", 0.2038, 0.5263, 0.9415], ["Si", 0.273, 0.6061, 0.8576], ["O", 0.377, 0.6615, 0.6754], ["O", 0.4353, 0.2877, 0.9701], ["Si", 0.5548, 0.9238, 0.6246], ["O", 0.3555, 0.4086, 0.44], ["O", 0.1117, 0.6454, 0.9876], ["O", 0.7377, 0.9712, 0.9311], ["O", 0.8471, 0.7978, 0.9003], ["O", 0.2448, 0.6662, 0.8159], ["O", 0.4382, 0.8537, 0.6154], ["O", 0.5233, 0.755, 0.8401], ["Si", 0.4801, 0.3596, 0.6128], ["O", 0.2206, 0.767, 0.6181], ["O", 0.8162, 0.4118, 0.5939], ["Si", 0.4605, 0.0743, 0.8206], ["Si", 0.2357, 0.9764, 0.562], ["Si", 0.2088, 0.7315, 0.5713], ["O", 0.6504, 0.1487, 0.6909], ["O", 0.5122, 0.0398, 0.6456], ["Si", 0.6226, 0.6745, 0.5137], ["O", 0.8683, 0.0748, 0.6936], ["O", 0.9348, 0.3728, 0.8528], ["O", 0.7292, 0.776, 0.7166], ["O", 0.2356, 0.683, 0.8941], ["O", 0.0142, 0.0823, 0.7522], ["O", 0.9637, 0.7743, 0.5156], ["Si", 0.8103, 0.3957, 0.7433], ["O", 0.3292, 0.6734, 0.5631], ["Si", 0.362, 0.1907, 0.7466], ["Si", 0.9256, 0.0007, 0.7292], ["Si", 0.9557, 0.8045, 0.9295], ["O", 0.4967, 0.4921, 0.9457], ["O", 0.6716, 0.1319, 0.4655], ["O", 0.8615, 0.207, 0.8242], ["Si", 0.4543, 0.3675, 0.9329], ["Si", 0.2322, 0.6645, 0.7686], ["O", 0.309, 0.8714, 0.6796], ["O", 0.4227, 0.1546, 0.7054], ["O", 0.6132, 0.5561, 0.8238], ["Si", 0.2146, 0.4275, 0.9068], ["O", 0.0359, 0.6972, 0.9217], ["O", 0.8985, 0.6064, 0.563], ["Si", 0.5346, 0.6279, 0.8562], ["O", 0.8594, 0.8847, 0.4576], ["O", 0.3543, 0.9839, 0.5362], ["O", 0.2229, 0.0291, 0.4762], ["Si", 0.0765, 0.3341, 0.5965], ["O", 0.5834, 0.3617, 0.5811], ["Si", 0.1063, 0.1833, 0.7542], ["O", 0.9129, 0.3861, 0.775], ["O", 0.001, 0.5638, 0.4919], ["O", 0.4523, 0.7848, 0.9463], ["O", 0.5033, 0.6129, 0.5229], ["O", 0.4453, 0.1458, 0.7807], ["O", 0.9969, 0.8857, 0.7176], ["O", 0.3315, 0.4698, 0.532], ["O", 0.2444, 0.4133, 0.6898], ["Si", 0.1143, 0.0858, 0.5004], ["O", 0.3495, 0.9711, 0.9686], ["O", 0.5479, 0.1478, 0.849], ["O", 0.975, 0.6706, 0.6995], ["O", 0.8696, 0.3233, 0.9782], ["O", 0.457, 0.0768, 0.4746], ["O", 0.0897, 0.2677, 0.717], ["O", 0.1176, 0.1639, 0.9723], ["Si", 0.642, 0.2813, 0.5486], ["O", 0.6211, 0.7455, 0.4734], ["O", 0.7528, 0.2181, 0.567], ["O", 0.6045, 0.6235, 0.8967], ["O", 0.6561, 0.7666, 0.5483], ["Si", 0.0126, 0.0108, 0.8846], ["O", 0.7929, 0.2474, 0.9055], ["Si", 0.9257, 0.5511, 0.6852], ["Si", 0.8274, 0.2877, 0.8625], ["O", 0.9691, 0.2507, 0.5869], ["O", 0.8096, 0.2326, 0.6428], ["O", 0.8063, 0.2791, 0.719], ["O", 0.2966, 0.6531, 0.488], ["O", 0.7242, 0.481, 0.9413], ["O", 0.24, 0.1225, 0.9078], ["O", 0.1282, 0.9915, 0.8581], ["Si", 0.4748, 0.5631, 0.6729], ["O", 0.1279, 0.3257, 0.917], ["O", 0.3158, 0.2543, 0.512], ["Si", 0.9035, 0.5171, 0.599], ["O", 0.024, 0.456, 0.6848], ["O", 0.8819, 0.1214, 0.9632], ["O", 0.1675, 0.3336, 0.5619], ["Si", 0.12, 0.3591, 0.6828], ["O", 0.8136, 0.9286, 0.5359], ["Si", 0.5644, 0.2796, 0.8565], ["O", 0.9152, 0.8171, 0.9761], ["Si", 0.9076, 0.8922, 0.5036], ["O", 0.2593, 0.5359, 0.7539], ["O", 0.6815, 0.9059, 0.8603], ["O", 0.1085, 0.651, 0.5561], ["Si", 0.6183, 0.7627, 0.6895], ["Si", 0.7832, 0.1816, 0.6862], ["O", 0.6353, 0.844, 0.6516], ["Si", 0.7072, 0.468, 0.4851], ["Si", 0.3659, 0.6004, 0.5242], ["Si", 0.7779, 0.8241, 0.7583], ["O", 0.0051, 0.993, 0.4917], ["O", 0.3815, 0.893, 0.4563], ["O", 0.1238, 0.2982, 0.64], ["O", 0.26, 0.9825, 0.6092], ["Si", 0.3393, 0.8609, 0.9412], ["O", 0.4086, 0.575, 0.8583], ["O", 0.6704, 0.2015, 0.9725], ["O", 0.2356, 0.1367, 0.7527], ["O", 0.6985, 0.3412, 0.846], ["O", 0.4705, 0.4842, 0.6338], ["O", 0.0773, 0.2511, 0.796], ["O", 0.5085, 0.267, 0.6467], ["O", 0.0222, 0.1425, 0.8991], ["Si", 0.3506, 0.9928, 0.4885], ["O", 0.5199, 0.9563, 0.8102], ["O", 0.4484, 0.4848, 0.7118], ["O", 0.6759, 0.3549, 0.5101], ["O", 0.6289, 0.6491, 0.9771], ["O", 0.8915, 0.7502, 0.7672], ["O", 0.5604, 0.1795, 0.5338], ["O", 0.516, 0.3563, 0.8198], ["Si", 0.7938, 0.2246, 0.954], ["Si", 0.6029, 0.8576, 0.8259], ["Si", 0.2557, 0.0171, 0.8761], ["O", 0.0293, 0.4627, 0.6004], ["Si", 0.7846, 0.9195, 0.8908], ["O", 0.3157, 0.9087, 0.8959], ["O", 0.8208, 0.4202, 0.4605], ["Si", 0.6306, 0.4288, 0.8101], ["O", 0.2021, 0.4863, 0.8636], ["O", 0.6927, 0.413, 0.7688], ["Si", 0.3249, 0.4422, 0.7273], ["O", 0.0251, 0.9229, 0.9216], ["O", 0.3382, 0.0615, 0.841], ["O", 0.1451, 0.0711, 0.5473], ["O", 0.8186, 0.9562, 0.7556], ["O", 0.5448, 0.3165, 0.9007], ["O", 0.5952, 0.6304, 0.6772], ["O", 0.1085, 0.7131, 0.7578], ["Si", 0.1296, 0.1897, 0.9244], ["Si", 0.5816, 0.093, 0.4976], ["O", 0.6357, 0.956, 0.5875], ["O", 0.725, 0.5785, 0.5129], ["O", 0.6814, 0.8093, 0.7907], ["O", 0.3205, 0.7495, 0.747], ["O", 0.3383, 0.3725, 0.9082], ["Si", 0.1657, 0.6727, 0.9382], ["Si", 0.6155, 0.5635, 0.9399], ["Si", 0.5231, 0.1528, 0.6723], ["Si", 0.6793, 0.9015, 0.5463], ["Si", 0.9573, 0.3035, 0.81], ["Si", 0.9925, 0.6447, 0.5301], ["O", 0.8861, 0.9919, 0.8672], ["O", 0.8755, 0.5742, 0.6415], ["O", 0.2312, 0.785, 0.9564], ["O", 0.0896, 0.2025, 0.4797], ["Si", 0.3074, 0.8677, 0.6314], ["O", 0.5064, 0.8087, 0.713], ["Si", 0.299, 0.3434, 0.5472], ["O", 0.3693, 0.3219, 0.5885], ["Si", 0.9961, 0.7562, 0.7357], ["Si", 0.8382, 0.2761, 0.5984], ["O", 0.347, 0.3266, 0.7517]]}, "definitions": "The barrier for holes is the channel's valence edge less the insulator's, and that for electrons is the insulator's conduction edge less the channel's. By our own rule, the glass's valence edge passes over one filled level for every 20 anions, which in oxides usually puts it 0.2 to 0.7 eV under the highest, and with nitrogen can put it further. Its conduction edge passes over up to as many empty levels that are spread over fewer than ten atoms.", "run_times": ["r²SCAN and HSE06 on the channel's crystal in our DFT code (8 atoms): 279 s on 16 vCPUs (AMD EPYC).", "melt, quench and vibrations of the glass with PET-MAD, 6 runs (117 atoms): 2,438 to 2,602 s each on 4 vCPUs (AMD EPYC).", "r²SCAN relaxation of the glass in our DFT code, 6 runs (117 atoms): 114 to 294 s each on 16 vCPUs (AMD EPYC, Intel Xeon).", "levels of the glass in our DFT code, once with HSE06 and twice with dielectric-dependent PBE0, 6 runs (117 atoms): 205 to 374 s each on 16 vCPUs (AMD EPYC, Intel Xeon).", "melt and quench of the insulator on the channel with PET-MAD, 10 runs (259 atoms): 742 to 1,656 s each on 16 vCPUs (AMD EPYC, Intel Xeon).", "r²SCAN relaxation of the stack in our DFT code, 10 runs (259 atoms): 201 to 949 s each on 16 vCPUs (AMD EPYC)."]}